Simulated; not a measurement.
{"material": "amorphous SiO₂/largely crystalline HfO₂ with an oxide layer of 75% Sr and 25% B", "family": "dipole layers between amorphous silica and largely crystalline hafnia", "design": {"dopant": "B", "codopant": "Sr", "share": 75}, "added_cations_1e14_per_cm2": {"B": 1.81, "Sr": 5.44}, "method": "Learned potentials made this structure. NEP89 quenched the two films, and PET-MAD relaxed them, and then, with every mass set to 25 u, melted the middle of the stack at 5000 K, held it at 3200 K for 4.5 ps, cooled it to 1400 K in 9 ps and then to 100 K, and relaxed it. r²SCAN at 500 eV (PAW, Γ point, dipole correction) then relaxed it for up to 12 steps, towards 0.12 eV/Å. Atoms tagged 0 stayed where the potentials put them, and those tagged 2 moved as one body. The undoped stacks' and crystalline oxides' values were calculated beforehand in the DFT code, with the same PAW files. A threshold shift is the vacuum step of a blank, which is the same stack with a layer of HfO₂, less this stack's.", "check_against_measurements": "This method missed its check: for six elements, differences between mean shifts were 0.32 V off, where 0.25 was allowed and predicting no change gives 0.44. That supports a large change's direction, and not its size. The other quantities are unchecked. No measured shift was compared for B. Measured with Sr alone, in other stacks: the most negative of five caps of unknown dose (Kirsch et al., Applied Physics Letters, 2008), whose shifts were 0.25 to 0.6 V in size (Sivasubramani et al., VLSI Symposium 2007).", "limits": "There is no silicon channel, gate metal or fixed charge, and the layer was put at the interface by hand. The potentials have no explicit long-range electrostatics. PET-MAD's energies favour large dipoles more than r²SCAN's do, so it probably exaggerates differences between layers. The slab's free faces can set its gap. The melt's height is fixed by an assumed volume for each oxide, which the added thickness mostly repeats.", "note": "This is one small glass. Its step scatters from glass to glass by 0.6 to 1.2 V, depending on the layer, so only the mean of many is a prediction. A state's shares are as the DFT code divides it among the atoms, and another division would give other shares.", "zero_of_the_shifts": "The blank only adds HfO₂ to HfO₂, which should shift nothing, yet its vacuum step lies 0.26 ± 0.05 V from that of the stack with no layer, for an unknown cause. So the zero of these shifts is unsure by about that much, and those from the blank were mostly more negative than the measured ones.", "threshold_shift_of_all_cells_V": {"mean": -0.932, "standard_error": 0.089, "cells": 127, "mean_from_the_stack_with_no_layer": -0.661}, "r2SCAN": {"vacuum_step_hafnia_less_silica_eV": -0.927, "slab_gap_eV": 4.585, "highest_filled_state_shares": {"Si": 0.0, "O": 0.95, "Hf": 0.05, "Sr": 0.0, "B": 0.0}, "lowest_empty_state_shares": {"Si": 0.0, "O": 0.41, "Hf": 0.59, "Sr": 0.0, "B": 0.0}, "threshold_shift_V": -0.914, "largest_force_left_eV_per_angstrom": 0.102, "dopants": {"B": {"effective_coordination_number": 2.87, "oxygen_bond_angstrom": 1.376, "share_of_its_oxygens_on_Si": 0.33, "share_of_its_oxygens_on_Hf": 0.5}, "Sr": {"effective_coordination_number": 5.06, "oxygen_bond_angstrom": 2.519, "share_of_its_oxygens_on_Si": 0.61, "share_of_its_oxygens_on_Hf": 0.52}}, "Si_O_Si_bridges": 41, "oxygens_on_one_Si": 14, "O_O_bonds": 0}, "structure_from_the_learned_potentials": {"cell_angstrom": [10.5, 10.5, 29.0], "elements": "Si O O O O Si Si O O O Si O Si O O Si Si O Si Si O O O O O O O Si O O Si O O O O O O O Si O Si Si O O Si O Si O O O O Si O O O O Si O O O Si O O Si O O Si O O Si Si Si O O O O Hf O O Hf Hf O O O O O Hf O O O O O Hf O O O Hf O O O O O O Hf O O Hf Hf Hf O O O O O Hf O O Hf Hf Hf O O Hf O O Hf O O O O Hf Hf O O Hf O Hf O Hf Hf O Hf Hf O Sr Sr O O O O B O O Sr O Sr O O B Sr Sr", "tags": "11111010010010001101010101001101001111001001101010010010000111100101101111211121121112111212112221221111212212122111111222222121212211222212222211111111111111111", "positions_angstrom": [[5.135, 2.841, 16.333], [9.266, 9.871, 12.646], [1.875, 8.078, 17.964], [9.632, 7.335, 12.909], [3.912, 3.941, 16.32], [1.683, 9.349, 5.905], [9.126, 6.94, 9.605], [3.358, 4.165, 8.501], [4.925, 0.256, 5.663], [8.961, 8.36, 10.455], [9.61, 0.079, 6.09], [5.833, 0.377, 8.13], [1.312, 1.959, 12.458], [0.012, 7.313, 8.782], [5.95, 8.423, 5.333], [5.747, 9.278, 8.399], [8.142, 2.458, 10.002], [1.164, 2.726, 11.061], [7.364, 8.308, 6.177], [5.06, 2.066, 10.847], [2.105, 6.207, 7.748], [0.122, 4.834, 12.204], [8.967, 1.576, 5.911], [7.821, 1.277, 13.704], [4.511, 8.769, 7.454], [5.691, 8.907, 9.955], [7.072, 8.589, 7.761], [4.584, 9.181, 5.86], [8.595, 1.292, 11.054], [1.906, 0.481, 12.242], [1.116, 0.447, 8.21], [2.388, 2.779, 13.396], [8.209, 4.13, 6.602], [3.106, 8.949, 5.182], [5.338, 8.659, 12.569], [0.563, 9.607, 16.394], [6.519, 2.712, 10.359], [5.32, 0.577, 11.468], [8.014, 2.541, 6.834], [8.266, 6.064, 8.502], [9.789, 8.578, 11.855], [0.682, 6.831, 7.377], [0.907, 7.991, 6.298], [0.878, 8.672, 11.567], [4.928, 9.497, 11.28], [1.533, 2.036, 8.195], [8.93, 0.959, 12.62], [8.243, 2.182, 8.405], [1.201, 4.961, 9.769], [2.145, 10.183, 7.217], [6.48, 2.259, 6.426], [1.865, 9.841, 11.075], [10.131, 0.107, 7.647], [10.202, 5.732, 6.721], [6.992, 6.275, 16.823], [7.892, 6.78, 6.008], [8.597, 5.654, 6.952], [3.987, 2.076, 7.235], [8.492, 9.428, 5.77], [9.315, 3.581, 10.231], [0.298, 4.072, 10.745], [3.616, 6.251, 10.067], [4.473, 2.984, 12.054], [5.31, 1.259, 6.867], [0.48, 10.253, 5.211], [3.843, 1.957, 9.767], [3.064, 2.584, 8.433], [1.246, 10.44, 9.723], [3.358, 9.321, 10.901], [2.675, 5.5, 9.068], [1.788, 8.522, 16.319], [9.292, 5.776, 12.468], [8.946, 0.234, 18.199], [4.827, 2.335, 17.885], [1.949, 9.294, 22.004], [5.508, 10.356, 18.223], [7.358, 9.441, 18.428], [3.235, 9.307, 16.239], [8.947, 9.294, 22.003], [3.746, 9.325, 18.414], [1.916, 6.719, 19.68], [3.699, 8.968, 23.817], [3.606, 5.416, 20.17], [5.265, 7.664, 17.813], [0.183, 0.21, 20.146], [1.944, 1.321, 21.803], [0.208, 4.109, 18.164], [0.219, 5.44, 20.105], [3.644, 2.676, 20.016], [5.448, 4.042, 22.003], [7.027, 2.739, 19.544], [8.949, 4.046, 22.006], [5.432, 6.611, 19.681], [8.386, 5.188, 13.621], [3.697, 1.275, 23.757], [0.197, 6.527, 23.767], [3.699, 10.407, 22.286], [1.984, 5.363, 18.132], [7.198, 6.526, 23.762], [1.949, 4.046, 22.001], [0.269, 7.988, 19.935], [7.203, 0.226, 20.128], [1.914, 2.776, 17.999], [5.394, 1.436, 19.662], [0.2, 3.716, 23.816], [5.386, 4.968, 18.493], [5.448, 7.821, 23.393], [0.197, 10.409, 22.287], [7.336, 4.371, 18.177], [7.196, 3.716, 23.818], [0.154, 2.71, 19.804], [0.197, 8.969, 23.816], [8.946, 1.322, 21.806], [2.053, 0.126, 18.311], [3.573, 4.037, 18.487], [7.311, 5.458, 20.081], [0.148, 4.203, 16.153], [8.863, 1.702, 19.624], [9.02, 6.818, 19.689], [8.947, 7.822, 23.393], [8.949, 6.573, 21.809], [3.699, 6.526, 23.765], [5.447, 2.57, 23.392], [5.445, 1.321, 21.806], [0.197, 1.276, 23.759], [1.897, 1.576, 19.728], [7.196, 8.967, 23.817], [4.832, 1.617, 15.341], [5.446, 6.569, 21.809], [6.915, 8.64, 16.416], [8.948, 2.57, 23.392], [1.947, 7.823, 23.396], [8.932, 2.997, 17.955], [9.084, 8.205, 18.088], [0.198, 5.161, 22.294], [5.449, 9.292, 22.001], [3.699, 5.159, 22.291], [7.198, 1.275, 23.763], [0.178, 9.488, 18.502], [7.198, 5.158, 22.291], [1.946, 6.573, 21.812], [1.948, 2.571, 23.389], [7.199, 10.409, 22.289], [3.698, 3.717, 23.816], [2.401, 1.239, 16.075], [2.141, 5.1, 15.161], [10.319, 1.796, 13.141], [7.14, 7.942, 19.737], [3.718, 7.888, 19.802], [8.788, 5.975, 10.908], [6.354, 7.45, 16.936], [3.619, 4.832, 13.22], [9.104, 5.531, 18.106], [8.708, 3.197, 15.05], [6.647, 3.449, 16.382], [5.037, 6.221, 11.816], [1.364, 7.293, 15.422], [3.759, 0.103, 20.131], [3.521, 3.562, 12.876], [6.015, 10.215, 14.483], [9.209, 6.988, 15.844]]}, "structure_after_r2SCAN": {"cell_angstrom": [10.5, 10.5, 29.0], "elements": "Si O O O O Si Si O O O Si O Si O O Si Si O Si Si O O O O O O O Si O O Si O O O O O O O Si O Si Si O O Si O Si O O O O Si O O O O Si O O O Si O O Si O O Si O O Si Si Si O O O O Hf O O Hf Hf O O O O O Hf O O O O O Hf O O O Hf O O O O O O Hf O O Hf Hf Hf O O O O O Hf O O Hf Hf Hf O O Hf O O Hf O O O O Hf Hf O O Hf O Hf O Hf Hf O Hf Hf O Sr Sr O O O O B O O Sr O Sr O O B Sr Sr", "tags": "11111010010010001101010101001101001111001001101010010010000111100101101111211121121112111212112221221111212212122111111222222121212211222212222211111111111111111", "positions_angstrom": [[5.026, 3.378, 15.868], [9.306, 9.892, 12.615], [1.824, 8.632, 17.434], [9.614, 7.34, 12.837], [3.846, 4.523, 15.876], [1.683, 9.349, 5.905], [9.112, 6.985, 9.568], [3.358, 4.165, 8.501], [4.925, 0.256, 5.663], [8.962, 8.404, 10.417], [9.61, 0.079, 6.09], [5.833, 0.377, 8.13], [1.282, 1.978, 12.352], [0.012, 7.313, 8.782], [5.95, 8.423, 5.333], [5.747, 9.278, 8.399], [8.132, 2.464, 9.991], [1.094, 2.717, 10.95], [7.364, 8.308, 6.177], [5.058, 2.071, 10.817], [2.105, 6.207, 7.748], [0.049, 4.843, 12.17], [8.967, 1.576, 5.911], [7.798, 1.325, 13.629], [4.511, 8.769, 7.454], [5.711, 8.905, 9.95], [7.072, 8.589, 7.761], [4.584, 9.181, 5.86], [8.612, 1.293, 11.014], [1.904, 0.504, 12.19], [1.116, 0.447, 8.21], [2.348, 2.856, 13.235], [8.209, 4.13, 6.602], [3.106, 8.949, 5.182], [5.296, 8.669, 12.543], [0.538, 10.184, 15.884], [6.513, 2.701, 10.327], [5.305, 0.583, 11.46], [8.014, 2.541, 6.834], [8.266, 6.064, 8.502], [9.808, 8.603, 11.808], [0.682, 6.831, 7.377], [0.907, 7.991, 6.298], [0.901, 8.653, 11.539], [4.916, 9.497, 11.25], [1.533, 2.036, 8.195], [8.929, 0.971, 12.589], [8.243, 2.182, 8.405], [1.191, 4.985, 9.765], [2.145, 10.183, 7.217], [6.48, 2.259, 6.426], [1.867, 9.841, 11.048], [10.131, 0.107, 7.647], [10.202, 5.732, 6.721], [6.871, 6.752, 16.376], [7.892, 6.78, 6.008], [8.597, 5.654, 6.952], [3.987, 2.076, 7.235], [8.492, 9.428, 5.77], [9.265, 3.626, 10.203], [0.256, 4.091, 10.703], [3.631, 6.259, 10.047], [4.489, 3.025, 11.986], [5.31, 1.259, 6.867], [0.48, 10.253, 5.211], [3.833, 1.933, 9.753], [3.064, 2.584, 8.433], [1.212, 10.434, 9.714], [3.36, 9.352, 10.823], [2.675, 5.5, 9.068], [1.758, 9.091, 15.791], [9.213, 5.798, 12.378], [8.874, 0.788, 17.657], [4.667, 2.83, 17.393], [1.865, 9.849, 21.491], [5.445, 10.878, 17.692], [7.298, 9.981, 17.912], [3.209, 9.882, 15.729], [8.864, 9.849, 21.49], [3.676, 9.863, 17.918], [1.843, 7.282, 19.166], [3.616, 9.522, 23.304], [3.512, 5.971, 19.661], [5.117, 8.149, 17.301], [0.083, 0.759, 19.623], [1.861, 1.876, 21.29], [0.127, 4.659, 17.715], [0.134, 5.996, 19.598], [3.563, 3.226, 19.541], [5.364, 4.597, 21.49], [6.936, 3.264, 19.037], [8.865, 4.6, 21.493], [5.337, 7.143, 19.177], [8.18, 5.254, 13.421], [3.614, 1.83, 23.244], [0.113, 7.082, 23.254], [3.616, 10.961, 21.773], [1.892, 5.92, 17.628], [7.115, 7.08, 23.249], [1.866, 4.6, 21.488], [0.205, 8.544, 19.409], [7.137, 0.758, 19.613], [1.819, 3.326, 17.528], [5.309, 1.976, 19.155], [0.117, 4.271, 23.303], [5.304, 5.47, 18.046], [5.364, 8.376, 22.88], [0.114, 10.963, 21.774], [7.248, 4.913, 17.691], [7.113, 4.271, 23.305], [0.063, 3.256, 19.327], [0.114, 9.524, 23.303], [8.862, 1.877, 21.293], [1.985, 0.664, 17.835], [3.476, 4.585, 18.007], [7.237, 6.008, 19.576], [0.051, 4.724, 15.708], [8.783, 2.227, 19.124], [8.941, 7.37, 19.187], [8.864, 8.377, 22.88], [8.866, 7.128, 21.296], [3.616, 7.08, 23.252], [5.364, 3.125, 22.879], [5.362, 1.876, 21.293], [0.114, 1.83, 23.246], [1.817, 2.124, 19.234], [7.113, 9.522, 23.304], [4.708, 2.192, 14.849], [5.362, 7.124, 21.296], [6.828, 9.105, 15.969], [8.865, 3.125, 22.879], [1.864, 8.378, 22.883], [8.854, 3.531, 17.473], [9.019, 8.75, 17.583], [0.115, 5.715, 21.78], [5.366, 9.847, 21.488], [3.615, 5.714, 21.778], [7.115, 1.829, 23.25], [0.112, 10.038, 17.974], [7.115, 5.712, 21.778], [1.863, 7.128, 21.299], [1.865, 3.125, 22.876], [7.116, 10.963, 21.776], [3.614, 4.271, 23.303], [2.321, 1.797, 15.634], [2.016, 5.626, 14.71], [10.313, 1.831, 13.075], [7.044, 8.479, 19.201], [3.629, 8.44, 19.316], [8.753, 6.016, 10.836], [6.239, 7.934, 16.476], [3.554, 4.917, 12.977], [9.023, 6.076, 17.618], [8.678, 3.336, 14.868], [6.55, 3.931, 15.964], [5.154, 6.231, 11.763], [1.361, 7.865, 14.888], [3.695, 0.645, 19.621], [3.494, 3.628, 12.734], [5.697, 10.569, 14.267], [9.127, 7.4, 15.438]]}, "run_times": ["melt and quench of 2 cells with the learned potential PET-MAD, 64 runs (161 atoms): 2,542 to 6,473 s each on 4 vCPUs (AMD EPYC, Intel Xeon).", "r²SCAN relaxation, 127 runs (161 atoms): 115 to 875 s each on 16 vCPUs (AMD EPYC, Intel Xeon).", "HSE06 single point, 4 runs (161 atoms): 391 to 465 s each on 16 vCPUs (AMD EPYC)."]}